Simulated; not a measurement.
{"formula": "Cs2KEuCl6", "space_group": "Fm-3m", "property": "effective masses", "method": {"name": "r²SCAN+rVV10 without spin–orbit coupling or phonons, as the bare bands' conductivity masses, averaged over each edge's carriers at 300 K", "program": "The DFT code and BoltzTraP2 26.3.1"}, "notes": ["The distance to the next band is the least at one k-point, among the states within 0.1 eV of the edge.", "The masses are averaged over magnetic domains.", "A density-of-states mass is that of one band with both spins which would hold as many carriers.", "Spin–orbit coupling on its heavy atoms can change the masses markedly.", "Spin–orbit coupling splits a degenerate valence top, and in our tests on nine cubic crystals made the holes' density-of-states mass 1.8 times lighter.", "The moments are held in their order, which a real crystal may have lost at 300 K. Another order, even of nearly the same energy, can halve or double a heavy mass.", "The remaining notes are on the crystal's structure and ground state.", "r²SCAN puts Eu's filled 4f levels too high, which narrows the gap of a compound of divalent Eu or closes it, and its volume can be 5% too small. It also binds trivalent Eu too weakly, by about 0.6 eV for each Eu atom beyond its usual error, in our test against measurement.", "Beside the open 4f shell of trivalent Ce, Eu or Yb, the gap in r²SCAN+rVV10 usually opens at the 4f levels, and was 4 to 8 times too narrow in our tests on five oxides.", "r²SCAN+rVV10 can choose the wrong magnetic order, or give one to a crystal that really has none."], "caution": "Some of these results are doubtful; see the notes after them.", "structure": {"cell": {"a": 11.167}, "sites": [["Cs", "8c", 0.25, 0.25, 0.25], ["K", "4a", 0, 0, 0], ["Eu", "4b", 0.5, 0.5, 0.5], ["Cl", "24e", 0.2617, 0, 0]], "relaxed_in": "r²SCAN+rVV10", "starting_structure": "a calculated one from the Materials Project"}, "values": {"electron_mass_mₑ": 13, "electron_density_of_states_mass_mₑ": 4.5, "effective_density_of_conduction_states_at_300_K_per_cm3": 2.4e+20, "conduction_bottom_at": "L", "distance_to_the_next_conduction_band_of_its_spin_eV": 4.91, "distance_to_the_conduction_bottom_of_the_other_spin_eV": 3.97, "hole_mass_mₑ": 6.2, "hole_density_of_states_mass_mₑ": 4.3, "effective_density_of_valence_states_at_300_K_per_cm3": 2.2e+20, "valence_top_at": "Γ", "distance_to_the_next_valence_band_of_its_spin_eV": 0.0, "distance_to_the_valence_top_of_the_other_spin_eV": 0.31}, "ground_state": {"method": "r²SCAN+rVV10", "program": "dft", "energy_above_hull_meV_per_atom": 24, "magnetic_order": "ferromagnetic", "kind_of_order_is_decided_in_this_method": false}, "notes_on_the_results": {"notes": ["Two bands of one spin meet at the valence top, to within 5 meV.", "The gap of these bands, 0.52 eV, is well under HSE06's, 2.75, so their edges may be other states than the real ones, or have other shapes.", "The remaining notes are on the crystal's structure and ground state.", "Its Eu has a moment of about 6 μB, which marks it as trivalent, or nearly so. The real trivalent ion has no moment in its ground state, since its orbital moment, which is left out here, cancels its spin. r²SCAN+rVV10 also puts its one empty majority-spin 4f level at or just above the Fermi level, which closes any real gap or makes it far too narrow.", "The magnetic order is undecided, since the lowest states are too close to rank with confidence. The spins lie 7.9 Å or more apart and hardly couple, so they would be paramagnetic at all but the lowest temperatures.", "A distortion to a lower symmetry strains the crystal by up to 0.6% and shifts atoms by up to 0.04 Å, which is averaged out in the structure that is given."], "on_the_method": {"known_error": "We have no test on magnets or on bands as narrow as its electrons' and holes', whose masses depend strongly on the functional, and whose real carriers often hop as small polarons."}}, "run_times": {"this_property": ["r²SCAN+rVV10 single point with band energies, 4 runs (10 atoms, 5×5×5 k-mesh, spin-polarised): from 10 s (bands at 96 k-points) to 39 s (bands at 320 k-points) on 16 vCPUs, summing to 91 s.", "BoltzTraP2, band interpolation and Boltzmann transport (10 atoms, 11 bands, 84 irreducible k-points): 5 s on 4 vCPUs (AMD EPYC).", "Together these used 25 vCPU-minutes."]}}